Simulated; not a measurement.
{"formula": "ScRh3Ga2", "space_group": "P-3m1", "property": "surface energy and work function", "of": {"face": "(0 0 0 1)", "terminations": ["Rh, with Ga at 0.93 Å beneath it as cut", "Ga, with Rh at 0.73 Å beneath it as cut"]}, "method": {"name": "r²SCAN on a slab", "program": "dft", "known_error": "In our r²SCAN tests, work functions were 0.2 eV too low on average and up to 0.7 (37 faces of 16 crystals), and five elements' mean surface energies within 21% of measurement; compounds' are untested."}, "notes": ["The surface stress is rough: in our test on one face of a metal, it went from 0.8 to 1.9 N/m with the mesh and the thickness.", "The cut breaks 30.7 Rh–Ga (2.60 to 2.67 Å), 18.4 Rh–Rh (3.01 Å) and 6.1 Sc–Rh (2.64 Å) bonds per nm², for the two new faces together.", "The slab's two sides differ, so its energy and stress are their means, and any pair of numbers is in the order of the terminations.", "The slab is bare and stoichiometric. A learned potential (PET-OMat) chose its cut and starting positions, from which r²SCAN relaxed it, with its middle held. A reconstruction may have been missed, and no other thickness was tried."], "caution": "The crystal's structure or ground state is in some doubt; see the notes after the results.", "values": {"mean_surface_energy_J_per_m2": 1.88, "work_function_eV": [4.63, 4.99], "mean_tensile_surface_stress_averaged_over_directions_N_per_m": 1.3, "outer_atoms_move_out_from_slab_middle_A": [{"Rh": -0.22}, {"Ga": -0.08}]}, "structure": {"cell": {"a": 4.339, "c": 5.285}, "sites": [["Sc", "1a", 0, 0, 0], ["Rh", "1b", 0, 0, 0.5], ["Rh", "2d", "1/3", "2/3", 0.1849], ["Ga", "2d", "1/3", "2/3", 0.6763]], "relaxed_in": "r²SCAN", "starting_structure": "a guess, made by putting other elements into another crystal's structure, and relaxing or resizing it with learned potentials", "slab": {"atoms": 18, "thickness_A": 15.9, "surface_cell": {"a": 4.34, "b": 4.34, "gamma": 120.0}}}, "ground_state": {"method": "r²SCAN", "program": "dft", "energy_above_hull_meV_per_atom": 3, "magnetic_order": "none"}, "notes_on_the_results": {"notes": ["Another cut of this face gives 1.82 J/m².", "Another cut of this face gives 1.84 J/m².", "The remaining notes are on the crystal's structure and ground state.", "Learned potentials relaxed some other structures of this formula and put them higher, and DFT didn't calculate them, so one may still be lower."]}, "run_times": {"this_property": ["The learned potential PET-OMat, first guess at the structure, which DFT may not use (6 atoms): 10 s on 4 vCPUs (AMD EPYC).", "The learned potential PET-OMat, screening and relaxations of candidate slabs, 4 runs (at most 112 atoms): from 25 s (1 face) to 1.9 min (14 faces) on 16 vCPUs, summing to 3.4 min.", "r²SCAN relaxation in a fixed cell, 5 runs (cell with vacuum): from 13 s (18 atoms, 81 k-points, 7 steps) to 44 s (36 atoms, 45 k-points, 6 steps) on 16 vCPUs (AMD EPYC), summing to 2.6 min.", "r²SCAN single point, 6 runs: from 13 s (18 atoms, 169 k-points, cell with vacuum) to 73 s (36 atoms, 104 k-points, cell with vacuum) on 16 vCPUs, summing to 3.6 min.", "r²SCAN single point, 3 runs (6 atoms): from 14 s (13×13×13 k-mesh) to 2.3 min (2,640 k-points) on 4 vCPUs, summing to 4.2 min.", "Together these used 2.9 vCPU-hours.", "These runs were for 5 cuts of its faces together."]}}